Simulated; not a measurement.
{"formula": "Cu2ZnSiTe2S2", "space_group": "Fmm2", "property": "lattice thermal conductivity", "of": {"temperature_K": 300}, "method": {"name": "the phonons' Boltzmann equation with three-phonon, four-phonon and isotope scattering, and wave-like tunnelling between branches, on forces from r²SCAN", "program": "The DFT code, phono3py 4.13 and FourPhonon 1.3, with our own scripts for the force constants", "known_error": "In our test of r²SCAN near 300 K on 44 crystals that are bonded in three dimensions, it lay typically 13% above single crystals' measured values and 50% above polycrystals', and one in ten was off by a factor of 2."}, "notes": ["Te and S are ordered here on sites with like surroundings, over which a real sample may mix them at random. The conductivity is the ordered model's. Scattering by disorder is left out, so the disordered alloy's may be several times lower, above all where it mixes unlike masses.", "The conductivity is a mean over directions, for the perfect lattice as it is at 0 K, whether or not that survives to this temperature.", "The force constants were fitted to the forces in 178 randomly displaced supercells, with Born charges found by perturbation theory with r²SCAN.", "The strongest bonds set the cubic forces' share, which says little of a loosely held atom.", "The carriers' medians are weighted by the heat that each mode carries, and that of the free path needn't be the product of the other two. These medians follow whichever modes still carry the heat, so more scattering can raise them.", "Branches are counted from the lowest at each wavevector.", "The phonons' mesh has 1,260 wavevectors, and a listed mode's share of the heat is that of all its equivalent wavevectors together. The modes nearest Γ also stand for the longer waves that the mesh misses, so their shares, and those of the lowest frequencies, depend on the mesh.", "Tunnelling between branches is in the conductivity, and is left out of the shares of the heat and of the medians.", "Wavevectors q are in the reciprocal axes of the conventional cell.", "The values leave out spin–orbit coupling.", "The remaining notes are on the crystal's structure and ground state.", "r²SCAN puts Cu's and Ag's filled d levels too high, so such a compound's gap is typically 0.6 to 1.1 eV too narrow, and can close."], "values": {"conductivity_W_per_m_K": 5.0, "conductivity_by_axis_W_per_m_K": {"a": 4.9, "b": 5.8, "c": 4.3}, "isotopically_pure_conductivity_W_per_m_K": 5.1, "conductivity_in_100_nm_grains_W_per_m_K": 2.5, "conductivity_by_axis_within_one_100_nm_grain_W_per_m_K": {"a": 2.9, "b": 2.6, "c": 1.8}, "frequency_below_which_heat_is_carried_in_100_nm_grains_cm-1": {"50%": 45, "90%": 79}, "percent_of_heat_by_the_lowest_three_branches_in_100_nm_grains": 85, "lattice_thermal_diffusivity_mm2_per_s": 2.9, "isochoric_heat_capacity_MJ_per_m3_K": 1.73, "heat_carriers": {"median_free_path_nm": 90, "median_speed_km_per_s": 2.2, "median_lifetime_ps": 36, "percent_of_heat_capacity_that_carries_half_the_heat": 0.54}, "frequency_below_which_heat_is_carried_cm-1": {"50%": 36, "90%": 57}, "percent_of_heat_by_frequency_cm-1": {"0 to 10": 3, "10 to 20": 16, "20 to 30": 17, "30 to 40": 19, "40 to 50": 27, "50 to 60": 11, "60 to 70": 2, "70 to 80": 1, "over 80": 5}, "percent_of_heat_by_branch": {"1": 35, "2": 33, "3": 24, "4": 1, "5": 1, "6": 2, "7 to 24": 4}, "modes_that_carry_the_most_heat": [{"branch": 3, "at": "q = (0, 1/7, 0)", "equivalent_wavevectors": 2, "frequency_cm-1": 29, "speed_km_per_s": 4.8, "lifetime_ps": 140, "percent_of_heat": 4.8}, {"branch": 3, "at": "q = (0, 1/7, 1/5)", "equivalent_wavevectors": 4, "frequency_cm-1": 40, "speed_km_per_s": 4.5, "lifetime_ps": 61, "percent_of_heat": 3.2}, {"branch": 3, "at": "q = (1/9, 1/7, 0)", "equivalent_wavevectors": 4, "frequency_cm-1": 33, "speed_km_per_s": 4.3, "lifetime_ps": 66, "percent_of_heat": 2.9}, {"branch": 1, "at": "q = (0, 0, 1/5)", "equivalent_wavevectors": 2, "frequency_cm-1": 16, "speed_km_per_s": 2.6, "lifetime_ps": 280, "percent_of_heat": 2.9}, {"branch": 3, "at": "q = (0, 0, 1/5)", "equivalent_wavevectors": 2, "frequency_cm-1": 26, "speed_km_per_s": 4.2, "lifetime_ps": 100, "percent_of_heat": 2.8}, {"branch": 2, "at": "q = (1/9, 0, 1/5)", "equivalent_wavevectors": 4, "frequency_cm-1": 18, "speed_km_per_s": 2.4, "lifetime_ps": 190, "percent_of_heat": 2.6}, {"branch": 1, "at": "q = (1/9, 0, 0)", "equivalent_wavevectors": 2, "frequency_cm-1": 9, "speed_km_per_s": 1.8, "lifetime_ps": 680, "percent_of_heat": 2.5}, {"branch": 3, "at": "q = (1/9, 1/7, 1/5)", "equivalent_wavevectors": 8, "frequency_cm-1": 43, "speed_km_per_s": 4.0, "lifetime_ps": 35, "percent_of_heat": 2.4}], "heat_capacity_weighted_anharmonic_linewidth_percent_of_frequency": 2.8, "cubic_forces_at_classical_thermal_displacements_percent_of_harmonic": 21, "four_phonon_percent_of_heat_carrying_phonons_scattering": 15, "tunnelling_percent_of_conductivity": 2}, "structure": {"cell": {"a": 7.853, "b": 8.047, "c": 11.154}, "sites": [["Cu", "8b", 0.25, 0.25, 0], ["Zn", "4a", 0, 0, 0.2111], ["Si", "4a", 0, 0, 0.7118], ["Te", "8c", 0, 0.2424, 0.852], ["S", "8d", 0.2293, 0, 0.5991]], "relaxed_in": "r²SCAN", "starting_structure": "a calculated one from the Open Quantum Materials Database"}, "ground_state": {"method": "r²SCAN", "program": "dft", "energy_above_hull_meV_per_atom": 81, "magnetic_order": "none"}, "notes_on_the_results": {"notes": ["The conductivity would be 18% higher without four-phonon scattering, and unchanged in the relaxation-time approximation.", "Our own correction for the longest sound waves, which phono3py's mesh samples poorly, gives 15% of the conductivity.", "The grains' walls are taken to scatter every phonon. The conductivity in grains includes 0.09 W/(m K) of tunnelling, which was calculated again with the walls' scattering added to the modes' widths. The values by axis within one grain include tunnelling.", "By the fitted force constants, the lowest optical mode at Γ is 60 cm⁻¹, moving the atoms mostly along a, with 58% of its kinetic energy on Zn, 14% on Cu, 12% on Te and 11% on S; and the lowest mode of the waves that double the cell, at the zone-boundary point q = (1, 0, 0), is 37 cm⁻¹, moving the atoms mostly along a, with 60% of its kinetic energy on Te and 40% on Cu. Under 40 cm⁻¹ the fit can be off by tens of cm⁻¹, and can hide a weak instability. A mode can be low because its atoms are heavy, so these shares needn't show which atom is held most loosely.", "A separate calculation of its harmonic spectrum, by frozen waves, found no imaginary mode at its own wavevectors."]}, "run_times": {"this_property": ["Drawing of randomly displaced supercells: 2 s on 4 vCPUs (AMD EPYC).", "r²SCAN single point, 70 runs: from 7 s (40 atoms, 9 k-points) to 17 s (40 atoms, 12 k-points) on 16 vCPUs (AMD EPYC), summing to 13 min.", "r²SCAN single point, 112 runs: from 13 s (24 atoms, 12 k-points) to 32 s (32 atoms, 12 k-points) on 4 vCPUs (AMD EPYC), summing to 39 min.", "r²SCAN DFPT permittivity and Born charges with their ground state (8 atoms, 245 k-points, further k-points of its own for the field's response): 72 s on 16 vCPUs (AMD EPYC).", "phono3py and FourPhonon, phonon Boltzmann transport with three-phonon scattering and randomly sampled four-phonon processes, after a fit of force constants to given forces (8 atoms, 1,260 three-phonon q-points): 3.8 min on 16 vCPUs (AMD EPYC).", "Together these used 7.5 vCPU-hours."]}}